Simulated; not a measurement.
{"formula": "Ti3AuGa2", "space_group": "P4/mmm", "property": "plasma frequency and Fermi velocity", "method": {"name": "r²SCAN", "program": "The DFT code and BoltzTraP2 26.3.1", "known_error": "In our tests on 28 metals, its plasma frequencies missed the measured ones by 13% in the median and were mostly too high, most of all in the magnets Fe and FeSn, at 1.7 and 2.6 times the measured."}, "notes": ["BoltzTraP2 interpolated the bands from 1752 irreducible k-points. The sums over the Fermi surface are at 300 K, without spin–orbit coupling, averaged over magnetic domains. The plasma frequency is Drude's, unscreened. All electrons are taken to have one mean free path λ, which isn't calculated. Correlations that make electrons heavier are left out.", "These are the figures of the magnetic order that is given, and can change much with that order.", "The remaining notes are on the crystal's structure and ground state.", "r²SCAN can give a metal moments that are too large, or that the real one lacks, and can choose the wrong order."], "caution": "The crystal's structure or ground state is in some doubt; see the notes after the results.", "structure": {"cell": {"a": 2.841, "c": 11.819}, "sites": [["Ti", "1a", 0, 0, 0], ["Ti", "2g", 0, 0, 0.3266], ["Au", "1d", 0.5, 0.5, 0.5], ["Ga", "2h", 0.5, 0.5, 0.1643]], "relaxed_in": "r²SCAN", "starting_structure": "a calculated one from the Alexandria database"}, "values": {"plasma_frequency_eV": 3.64, "rms_fermi_velocity_1e5_m_per_s": 3.44, "resistivity_times_mean_free_path_1e-16_ohm_m2": 13.5, "lowest_plasma_frequency_eV": 2.8, "highest_plasma_frequency_eV": 4.0, "resistivity_times_mean_free_path_along_best_axis_1e-16_ohm_m2": 11.4, "resistivity_times_mean_free_path_along_worst_axis_1e-16_ohm_m2": 21.2}, "ground_state": {"method": "r²SCAN", "program": "dft", "energy_above_hull_meV_per_atom": 17, "magnetic_order": "antiferromagnetic"}, "notes_on_the_results": {"notes": ["The plasma frequency is 4.00 eV in the ab plane and 2.80 along c, with a root mean square of 3.64. On their own k-mesh, these sums have 0.68 states per eV and atom at the Fermi level.", "The resistivity times λ is 11.4 × 10⁻¹⁶ Ω m² in the ab plane and 21.2 along c, with a harmonic mean of 13.5.", "The remaining notes are on the crystal's structure and ground state.", "In its magnetic order, a distortion shifts atoms by up to 0.02 Å, which is averaged out in the structure that is given."]}, "run_times": {"this_property": ["r²SCAN single point with band energies, 13 runs (24 atoms, 288 k-points, spin-polarised): from 85 s (bands at 49 k-points) to 4.2 min (bands at 438 k-points) on 16 vCPUs, summing to 36 min.", "BoltzTraP2, band interpolation and Boltzmann transport, 5 runs (24 atoms): from 5 s (28 bands, 49 irreducible k-points) to 29 s (30 bands, 1,752 irreducible k-points) on 4 vCPUs (AMD EPYC), summing to 55 s.", "Together these used 9.7 vCPU-hours."]}}